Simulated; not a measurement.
{"formula": "Cs4Ca3InBr12", "space_group": "Im-3m", "property": "refractive index and optical absorption", "method": {"name": "r²SCAN+rVV10 by independent particles, moved to HSE06's gap, without excitons, local fields, phonons or spin–orbit coupling", "program": "dft", "known_error": "We have no test on magnets, and in our tests on 54 other crystals with direct gaps over 1.2 eV, it missed the refractive index measured below the gap by 3% on average."}, "notes": ["In a magnet one shift for all transitions is crude, and those within an ion's own shell, which colour many such crystals, are missing. Its magnetic order, with its orbitals, has less symmetry than the given structure, and so adds to any difference between polarisations. Domains, or warmth, would average that part out.", "Spin–orbit coupling, which is left out, may change the gap and this spectrum.", "The onsets share the error of HSE06's gap. We have no test on such magnets, and in our tests on 44 magnetic insulators of 3d metals HSE06 missed the measured gap by 0.7 eV on average.", "The remaining notes are on the crystal's structure and ground state.", "r²SCAN+rVV10 can choose the wrong magnetic order, or give one to a crystal that really has none."], "caution": "Some of these results are doubtful; see the notes after them.", "structure": {"cell": {"a": 11.331}, "sites": [["Cs", "8c", 0.25, 0.25, 0.25], ["Ca", "6b", 0, 0.5, 0.5], ["In", "2a", 0, 0, 0], ["Br", "12d", 0.25, 0, 0.5], ["Br", "12e", 0.2503, 0, 0]], "relaxed_in": "r²SCAN+rVV10", "starting_structure": "a calculated one from the Alexandria database"}, "values": {"refractive_index_at_long_wavelengths": 1.92, "electronic_permittivity": 3.68, "refractive_index_at_589_nm": 1.83, "abbe_number": null, "onset_of_direct_absorption_at_1_per_μm_eV": 0.97, "onset_above_band_gap_eV": 0.2, "onset_of_direct_absorption_at_10_per_μm_eV": 0.97, "direct_absorption_at_589_nm_per_μm": 0, "efficiency_of_an_ideal_solar_cell_0.5_μm_thick_by_direct_absorption_percent": 2.4}, "ground_state": {"method": "r²SCAN+rVV10", "program": "dft", "energy_above_hull_meV_per_atom": 42, "magnetic_order": "antiferromagnetic", "kind_of_order_is_decided_in_this_method": false}, "notes_on_the_results": {"notes": ["Every transition is moved up by 0.42 eV, which makes the least direct gap 0.97 eV, as in HSE06. The band gap in HSE06 is 0.77 eV, and without phonons nothing is absorbed between the two. The calculated cell, of 40 atoms, is nearly 8 copies of a smaller one, whose bands it folds together, so the least direct gap here may be an indirect gap of that smaller cell.", "The transition across r²SCAN+rVV10's least direct gap is weak: its Kane energy 2|p|²/m is 0.22 eV, as a mean over polarisations. No transition at that point up to 3.0 eV higher has a mean Kane energy of 1 eV. But absorption is strong just above that gap, so the transition across the least direct gap doesn't describe the edge.", "Some polarisation reaches 1 per μm at 0.97 eV, but from 1.10 to 3.43 eV none does, and only at 3.45 eV do they all. In between, the strongest absorption falls back to 0.00 per μm, at 1.24 eV.", "Up to 8 eV, the mean ε₂, smoothed by 0.1 eV, has peaks of 0.97 at 3.8 eV, 1.2 at 5.2 eV and 5.4 at 6.7 eV.", "The mean index rises by 0.0669 from 656 to 486 nm, for an Abbe number of 12.4, which doesn't count, since the crystal absorbs at or near those wavelengths.", "Sunlight (AM1.5G) offers 56.2 mA/cm² above the band gap of 0.77 eV, of which a film 500 nm thick on a mirror, with no reflection at its front, absorbs 6.0 by direct transitions. With only the radiative loss of a perfect absorber with that gap, a film's efficiency would be 2.4%.", "The order of its spins splits polarisations that the given structure makes alike, so the spread of the onsets is unsure, and the birefringence may owe something to that order.", "A weaker band lies below the main absorption, and the onset at 1 per μm may be either's.", "The remaining notes are on the crystal's structure and ground state.", "In r²SCAN+rVV10, a gap as narrow as this crystal's is often half the real one, or less."]}, "run_times": {"this_property": ["HSE06 single point with band energies (40 atoms, 3 k-points, bands at 9 k-points, spin-polarised): 4.0 min on 32 vCPUs (Intel Xeon).", "r²SCAN+rVV10 single point with independent-particle optics (40 atoms, 32 k-points, 438 bands, k·p interpolation between the k-points, spin-polarised): 5.2 min on 16 vCPUs (Intel Xeon).", "r²SCAN+rVV10 single point with independent-particle optics (40 atoms, 32 k-points, 1 k-point for the optics, 97 empty bands, spin-polarised): 3.9 min on 16 vCPUs (Intel Xeon).", "Together these used 4.5 vCPU-hours."]}}